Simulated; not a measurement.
{"formula": "Sr2N2F", "space_group": "C2/c", "property": "electric field gradients and quadrupole couplings", "method": {"name": "r²SCAN", "program": "dft", "known_error": "In our tests on 74 crystals, none a known magnet or with a U, 83 quadrupole couplings lay typically 10% from the measured ones, but small ones can be far off, and in four salts with nearly degenerate d orbitals Fe's Mössbauer splittings were mostly 1.6 to 3 times too large."}, "notes": ["The gradients are for atoms at rest. Vzz is the tensor's principal value of largest size. A coupling is the size of eQVzz/h, for the isotope's tabulated quadrupole moment Q (Stone, IAEA, INDC(NDS)-0833, 2021).", "The gradients are those of the magnetic state, whose order, uneven filling of the orbitals or slight distortion can give a site a gradient or an asymmetry that the structure's symmetry forbids. Where it makes a site's atoms differ, the largest is given. An NQR line leaves out the hyperfine field of that order, which would split it."], "caution": "Some of these results are doubtful; see the notes after them.", "values": {"sites": {"Sr": {"Vzz_1e21_V_per_m2": -5.28, "asymmetry": 0.85, "isotope": "87Sr", "quadrupole_coupling_size_MHz": 38.9, "highest_NQR_line_MHz": 6.09}, "N": {"Vzz_1e21_V_per_m2": -4.62, "asymmetry": 0.4, "Vzz_axis": "at 86° to its shortest bond (to N)", "isotope": "14N", "quadrupole_coupling_size_MHz": 2.29, "highest_NQR_line_MHz": 1.94}, "F": {"Vzz_1e21_V_per_m2": -0.94, "asymmetry": 0.28}}}, "structure": {"cell": {"a": 13.336, "b": 4.326, "c": 6.515, "beta": 107.26}, "sites": [["Sr", "8f", 0.1382, 0.1759, 0.1104], ["N", "8f", 0.2212, 0.3675, 0.5162], ["F", "4e", 0, 0.9206, 0.25]], "relaxed_in": "r²SCAN", "starting_structure": "a calculated one from the Alexandria database"}, "ground_state": {"method": "r²SCAN", "program": "dft", "energy_above_hull_meV_per_atom": 76, "magnetic_order": "antiferromagnetic"}, "notes_on_the_results": {"notes": ["By Löwdin's projections, N's p orbital along the axis of Vzz holds 1.47 electrons, and the two across it 1.22 each on average. These counts move charge from anions to cations, so they compare only between sites with like neighbours, and to about 0.03 electron. In our tests such counts followed large changes of a gradient, but not always those of about 10%.", "At Sr and F, a coarser mesh of k-points may change the gradient by up to a quarter, or by 0.04 × 10²¹ V/m² where it is small.", "Where the asymmetry is near 1, Vzz's sign and axis say little.", "The remaining notes are on the crystal's structure and ground state.", "DFT often gives a metal weak moments that the real one lacks, so this one's may not be real.", "The ground state's bands, in r²SCAN, touch or overlap only slightly, and that functional can close a real gap."]}, "run_times": {"this_property": ["r²SCAN single point with electric field gradients, 2 runs (10 atoms, spin-polarised): 1.8 min (1,024 k-points) and 3.1 min (2,340 k-points) on 16 vCPUs (AMD EPYC).", "r²SCAN single point (10 atoms, 576 k-points, spin-polarised): 58 s on 16 vCPUs (AMD EPYC).", "Together these used 93 vCPU-minutes."]}}